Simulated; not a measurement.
{"formula": "DyAg(C2O4)(SO4)·H2O", "space_group": "C2/m", "property": "Bader charges", "method": {"name": "r²SCAN+rVV10, with Bader's analysis of the density", "program": "our DFT code", "known_error": "In our tests on ten compounds of lanthanides with 4f in the core, our DFT code's charge on the lanthanide was 0.03 to 0.08 e higher than VASP's, and no other element's differed by more."}, "notes": ["Sites are numbered by element in the order of the structure's list, and are given only where an element's atoms differ by 0.05 e or more.", "A Bader charge is not an oxidation state: in a salt it's usually smaller, and in an alloy it also counts how the atoms share the space.", "Our own script averages the atoms' charges, and gives any maximum of the density on a bond between two like atoms of a non-metal or metalloid to those atoms.", "The remaining notes are on the crystal's structure and ground state.", "Dy is calculated as trivalent, with its 4f electrons held in the core, so their moment and levels are left out. Its PAW file is pslibrary's, regenerated with an added f projector that was set by agreement with VASP.", "r²SCAN+rVV10 puts Cu's and Ag's filled d levels too high, so such a compound's gap is typically 0.8 to 1.5 eV too narrow, and can close."], "structure": {"cell": {"a": 13.518, "b": 6.853, "c": 8.991, "beta": 116.37}, "sites": [["Ag", "4i", 0.0822, 0, 0.1675], ["Dy", "4i", 0.2443, 0, 0.7626], ["H", "4i", 0.3036, 0, 0.4815], ["H", "4i", 0.4169, 0, 0.642], ["C", "4g", 0, 0.3899, 0], ["C", "4i", 0.018, 0, 0.4303], ["S", "4i", 0.3286, 0, 0.2034], ["O", "4i", 0.0564, 0, 0.7162], ["O", "4i", 0.1199, 0, 0.4726], ["O", "4i", 0.2564, 0, 0.0222], ["O", "4i", 0.3366, 0, 0.6014], ["O", "4i", 0.4447, 0, 0.2394], ["O", "8j", 0.0901, 0.3081, 0.0889], ["O", "8j", 0.1985, 0.3267, 0.7216]], "relaxed_in": "r²SCAN+rVV10", "starting_structure": "a calculated one from the Materials Project"}, "values": {"mean_charges_e": {"Ag": 0.71, "Dy": 2.34, "H": 0.65, "C": 1.76, "S": 4.11, "O": -1.33}, "charges_of_unlike_sites_e": {"O1": -1.25, "O2": -1.26, "O3": -1.43, "O4": -1.26, "O5": -1.42, "O6": -1.25, "O7": -1.44}, "mean_basin_volumes_Å3": {"Ag": 19.5, "Dy": 12.9, "H": 1.7, "C": 4.6, "S": 3.5, "O": 15.2}}, "ground_state": {"method": "r²SCAN+rVV10", "program": "our DFT code", "energy_above_hull_meV_per_atom": 53, "magnetic_order_without_4f_moments": "none"}, "run_times": {"this_property": ["Our DFT code, r²SCAN+rVV10 single point with Bader charges (32 atoms, 120 k-points): 27 s on 16 vCPUs (AMD EPYC)."]}}